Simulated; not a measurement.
{"formula": "LiTlFeBr4", "space_group": "I-4", "property": "effective masses", "method": {"name": "r²SCAN+U+rVV10 without spin–orbit coupling or phonons, as the bare bands' conductivity masses, averaged over each edge's carriers at 300 K", "program": "The DFT code and BoltzTraP2 26.3.1"}, "notes": ["A carrier's mass is the harmonic mean over directions.", "The distance to the next band is the least at one k-point, among the states within 0.1 eV of the edge.", "The masses are averaged over magnetic domains.", "Spin–orbit coupling on its heavy atoms can change the masses markedly.", "The moments are held in their order, which a real crystal may have lost at 300 K. Another order, even of nearly the same energy, can halve or double a heavy mass.", "Values are capped at 50 mₑ. A heavier mass is only rough, and the interpolation's noise can make it far too light.", "These masses can depend strongly on the U, and with the same U two codes differed by a quarter in one of our tests. Real carriers in such a crystal may hop as small polarons, which are left out.", "The remaining notes are on the crystal's structure and ground state.", "In our tests on five chlorides and bromides, the gap in r²SCAN with a U was up to 1.5 eV too narrow.", "r²SCAN+U+rVV10 can choose the wrong magnetic order, or give one to a crystal that really has none."], "caution": "Some of these results are doubtful; see the notes after them.", "values": {"electron_mass_mₑ": "over 50", "electron_masses_by_direction_mₑ": {"in the ab plane": "over 50", "along c": "over 50"}, "electron_density_of_states_mass_mₑ": 13, "effective_density_of_conduction_states_at_300_K_per_cm3": 1.2e+21, "distance_to_the_next_conduction_band_of_its_spin_eV": 0.17, "hole_mass_mₑ": 1.1, "hole_masses_by_direction_mₑ": {"in the ab plane": 1.4, "along c": 0.8}, "hole_density_of_states_mass_mₑ": 1.1, "effective_density_of_valence_states_at_300_K_per_cm3": 2.8e+19, "distance_to_the_next_valence_band_of_its_spin_eV": 0.19}, "structure": {"cell": {"a": 7.17, "c": 8.355}, "sites": [["Li", "2a", 0, 0, 0], ["Tl", "2b", 0, 0, 0.5], ["Fe", "2c", 0, 0.5, 0.25], ["Br", "8g", 0.1873, 0.2238, 0.1647]], "relaxed_in": "r²SCAN+U+rVV10 (U = 2.5 eV on Fe)", "starting_structure": "a calculated one from the Alexandria database"}, "ground_state": {"method": "r²SCAN+U+rVV10", "program": "dft", "energy_above_hull_meV_per_atom": 76, "magnetic_order": "antiferromagnetic"}, "notes_on_the_results": {"notes": ["Electrons: 54 mₑ in the ab plane and 130 along c, with a harmonic mean of 67. Their density-of-states mass, with all bands and valleys, is 13.1 mₑ. At the edge's own wavevector, the next band of its spin lies 0.18 eV higher. Among the states within 0.1 eV of the edge, that vertical distance falls to about 0.17 eV.", "The magnetic cell is twice as large as the crystal's primitive cell. That folds the bands, so the next band can be the same one, brought from another wavevector."], "on_the_method": {"known_error": "We have no test on magnets or on bands as narrow as its electrons', whose masses depend strongly on the functional and the U, and whose real carriers often hop as small polarons."}}, "run_times": {"this_property": ["r²SCAN+U+rVV10 single point with band energies, 5 runs (14 atoms, 96 k-points, spin-polarised): from 52 s (bands at 42 k-points) to 2.4 min (bands at 320 k-points) on 16 vCPUs, summing to 7.5 min.", "BoltzTraP2, band interpolation and Boltzmann transport (14 atoms, 10 bands, 399 irreducible k-points): 4 s on 4 vCPUs (AMD EPYC).", "Together these used 2.0 vCPU-hours."]}}